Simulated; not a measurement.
{"material": "Ag(111) on B-ended TaB₂(0001) (aluminium diboride structure)", "family": "metal films on borides", "design": {"metal": "Ag(111)", "substrate": "TaB2(0001):B"}, "interface": "Ag(111) on B-ended TaB₂(0001) (aluminium diboride structure)", "metal_structure": "fcc", "model": "A clean film on a clean face, at 0 K. It is strained to a common cell with at least six of its atoms to a layer, and never to a smaller one or a multiple of that, even where the two lattices match, so it usually meets the face at many different sites. The work of adhesion is the work to part them, or twice the metal's surface energy if that is less. The contact angle follows from it by the Young–Dupré equation.", "method": "r²SCAN+rVV10 with PAW at 450 eV, in the DFT code. The learned potential PET-MAD searched for the face's reconstruction and the film's placing, and DFT relaxed the lowest that it found, with the ceramic's lower half held and the film's outer layers rigid. There is no dipole correction. Each material's crystal and surface energy, and an insulator's band edges, were calculated once beforehand, and aren't among this design's timed runs.", "check_against_measurements": {"summary": "The work of adhesion was compared with published wetting, mostly read at second hand (Samsonov 1973, Passerone 2006 and 2007, and others). Nearly all is of liquid drops, whose works were divided by 0.78, the median ratio of the liquids' measured tensions to the calculated surface energies. On 18 pairs, changes were 1.21 J/m² off, against 1.36 for predicting none. All 18 were calculated to wet fully, though 13 were measured at over 90°, perhaps on oxidised faces. Each value is then twice the metal's surface energy, whatever the substrate. With one disputed pair, Cu on TiB₂, the method is no better than predicting no change. The height is unchecked. Those pairs are all on TiB₂, ZrB₂ and HfB₂, so the other borides are unchecked, as are films of Sb, Bi and compounds.", "properties": {"work of adhesion": {"bar": "missed, with an error in a change of 1.21 J/m² where at most 0.45 was allowed, and 55% of signs right where 80% were needed", "least_change_taken_as_resolved": "1.3 J/m²"}}}, "known_limit": "The work to part is the strained film's, while the metal's surface energy is the unstrained one. The contact angle, the cap on the work of adhesion and any interface energy therefore mix the two, and may be biased where the strain changes the film's area by over 5%, as it does in this cell. The size of that bias wasn't calculated.", "work_of_adhesion_J_per_m2": 2.09, "work_to_part_J_per_m2": 2.09, "work_to_part_before_sides_relax_J_per_m2": 2.12, "work_to_part_by_PET_MAD_J_per_m2": 1.36, "given_back_as_sides_relax_J_per_m2": {"film": 0.02, "ceramic": 0.01}, "contact_angle_degrees": 46, "metal_surface_energy_J_per_m2": 1.24, "ceramic_surface_energy_mean_of_both_faces_J_per_m2": 2.98, "first_layer_above_highest_ceramic_atom_angstrom": 2.27, "first_layer_to_nearest_ceramic_atom": {"Ag–B": {"least_angstrom": 2.36, "mean_angstrom": 2.48, "film_atoms": 9, "film_atoms_near_the_least": 8, "near_means_within_angstrom": 0.35}, "Ag–Ta": {"least_angstrom": 3.93, "mean_angstrom": 4.12, "film_atoms": 9, "film_atoms_near_the_least": 7, "near_means_within_angstrom": 0.35}}, "in_the_top_angstrom_of_a_cell_of_the_bare_face": "2 B", "area_angstrom2": 57.7, "film_principal_strains": [-0.0555, -0.0555], "angle_as_laid_between_film_shortest_in_plane_bond_and_face_shortest_repeat_degrees": 19.1, "k_mesh": [4, 4, 1], "structure_relaxed_by_PET_MAD": {"cell_angstrom": [[-1.543, 8.018, 0.0], [-6.173, -5.346, 0.0], [0.0, 0.0, 28.7]], "elements": ["B", "B", "B", "B", "B", "B", "B", "B", "B", "B", "B", "B", "B", "B", "Ta", "Ta", "Ta", "Ta", "Ta", "Ta", "Ta", "B", "B", "B", "B", "B", "B", "B", "B", "B", "B", "B", "B", "B", "B", "Ta", "Ta", "Ta", "Ta", "Ta", "Ta", "Ta", "B", "B", "B", "B", "B", "B", "B", "B", "B", "B", "B", "B", "B", "B", "Ta", "Ta", "Ta", "Ta", "Ta", "Ta", "Ta", "Ag", "Ag", "Ag", "Ag", "Ag", "Ag", "Ag", "Ag", "Ag", "Ag", "Ag", "Ag", "Ag", "Ag", "Ag", "Ag", "Ag", "Ag", "Ag", "Ag", "Ag", "Ag", "Ag", "Ag", "Ag", "Ag", "Ag", "Ag", "Ag", "Ag", "Ag", "Ag", "Ag", "Ag", "Ag", "Ag"], "positions_angstrom": [[-6.16, -1.784, 13.639], [-4.636, 0.891, 13.648], [-3.087, 3.572, 13.645], [-6.17, 3.557, 13.642], [-3.086, -1.785, 13.599], [-1.548, 0.879, 13.652], [-1.538, 6.238, 13.654], [-4.625, -0.893, 13.648], [-3.097, 1.782, 13.651], [-1.535, 4.461, 13.638], [-4.631, 4.46, 13.651], [-1.546, -0.898, 13.64], [-6.165, -3.575, 13.647], [-6.174, 1.78, 13.6], [-6.177, 0.0, 11.994], [-4.63, 2.669, 11.997], [-3.089, 5.343, 11.995], [-4.634, -2.671, 11.994], [-3.084, -0.0, 11.998], [-1.545, 2.673, 12.014], [-0.0, 0.004, 11.995], [-6.176, -1.782, 10.334], [-4.63, 0.892, 10.333], [-3.085, 3.563, 10.334], [-6.174, 3.564, 10.333], [-3.087, -1.781, 10.331], [-1.545, 0.894, 10.334], [-1.544, 6.237, 10.334], [-4.63, -0.891, 10.333], [-3.085, 1.783, 10.334], [-1.544, 4.453, 10.333], [-4.629, 4.455, 10.333], [-1.545, -0.89, 10.333], [-6.175, -3.563, 10.333], [-6.173, 1.782, 10.33], [-6.172, -0.0, 8.665], [-4.629, 2.673, 8.665], [-3.086, 5.346, 8.665], [-4.629, -2.673, 8.665], [-3.086, -0.0, 8.665], [-1.543, 2.673, 8.665], [0.0, 0.0, 8.665], [-6.174, -1.782, 7.003], [-4.63, 0.89, 7.003], [-3.087, 3.563, 7.003], [-6.174, 3.563, 7.003], [-3.087, -1.782, 7.003], [-1.544, 0.89, 7.003], [-1.544, 6.236, 7.003], [-4.629, -0.89, 7.002], [-3.086, 1.782, 7.002], [-1.542, 4.455, 7.002], [-4.629, 4.455, 7.002], [-1.542, -0.89, 7.002], [-6.172, -3.563, 7.002], [-6.172, 1.782, 7.002], [-6.173, -0.0, 5.5], [-4.63, 2.673, 5.5], [-3.086, 5.345, 5.5], [-4.63, -2.673, 5.5], [-3.086, -0.0, 5.5], [-1.543, 2.673, 5.5], [-0.0, -0.0, 5.5], [-6.683, 4.293, 15.9], [-2.591, 7.874, 15.894], [-7.706, 9.67, 15.933], [-4.618, 6.106, 15.928], [-3.554, 13.23, 15.896], [-7.172, 6.97, 15.895], [-5.63, 11.482, 15.883], [-3.071, 10.546, 15.87], [-5.156, 8.803, 15.887], [-7.701, 5.508, 18.351], [-3.589, 9.072, 18.354], [-7.194, 2.834, 18.366], [-5.641, 7.297, 18.351], [-3.069, 6.394, 18.354], [-8.209, 8.18, 18.366], [-5.135, 4.618, 18.352], [-4.099, 11.746, 18.351], [-6.159, 9.973, 18.361], [-2.558, 12.042, 20.847], [-4.615, 10.26, 20.847], [-2.043, 9.369, 20.847], [-6.673, 8.478, 20.847], [-4.101, 7.587, 20.847], [-1.529, 6.696, 20.847], [-6.158, 5.806, 20.847], [-3.586, 4.915, 20.847], [-5.644, 3.133, 20.847], [-6.673, 4.321, 23.2], [-2.558, 7.884, 23.2], [-7.702, 9.666, 23.2], [-4.615, 6.102, 23.2], [-3.586, 13.23, 23.2], [-7.187, 6.994, 23.2], [-5.644, 11.448, 23.2], [-3.072, 10.557, 23.2], [-5.13, 8.775, 23.2]]}, "structure_relaxed_by_DFT": {"cell_angstrom": [[-1.543, 8.018, 0.0], [-6.173, -5.346, 0.0], [0.0, 0.0, 28.7]], "elements": ["B", "B", "B", "B", "B", "B", "B", "B", "B", "B", "B", "B", "B", "B", "Ta", "Ta", "Ta", "Ta", "Ta", "Ta", "Ta", "B", "B", "B", "B", "B", "B", "B", "B", "B", "B", "B", "B", "B", "B", "Ta", "Ta", "Ta", "Ta", "Ta", "Ta", "Ta", "B", "B", "B", "B", "B", "B", "B", "B", "B", "B", "B", "B", "B", "B", "Ta", "Ta", "Ta", "Ta", "Ta", "Ta", "Ta", "Ag", "Ag", "Ag", "Ag", "Ag", "Ag", "Ag", "Ag", "Ag", "Ag", "Ag", "Ag", "Ag", "Ag", "Ag", "Ag", "Ag", "Ag", "Ag", "Ag", "Ag", "Ag", "Ag", "Ag", "Ag", "Ag", "Ag", "Ag", "Ag", "Ag", "Ag", "Ag", "Ag", "Ag", "Ag", "Ag"], "positions_angstrom": [[-6.163, -1.778, 13.614], [-4.634, 0.893, 13.625], [-3.092, 3.571, 13.618], [-6.174, 3.562, 13.618], [-3.087, -1.783, 13.579], [-1.544, 0.882, 13.626], [-1.539, 6.236, 13.636], [-4.63, -0.895, 13.628], [-3.095, 1.779, 13.624], [-1.54, 4.463, 13.612], [-4.629, 4.459, 13.634], [-1.546, -0.894, 13.617], [-6.164, -3.571, 13.622], [-6.174, 1.78, 13.581], [-6.174, 0.001, 11.954], [-4.63, 2.67, 11.961], [-3.089, 5.344, 11.958], [-4.629, -2.672, 11.956], [-3.083, -0.002, 11.961], [-1.544, 2.674, 11.986], [0.003, 0.002, 11.958], [-6.174, -1.783, 10.322], [-4.628, 0.892, 10.323], [-3.084, 3.563, 10.322], [-6.173, 3.564, 10.321], [-3.086, -1.782, 10.316], [-1.544, 0.893, 10.323], [-1.543, 6.236, 10.324], [-4.63, -0.892, 10.323], [-3.085, 1.783, 10.323], [-1.543, 4.452, 10.322], [-4.628, 4.454, 10.323], [-1.544, -0.89, 10.322], [-6.175, -3.564, 10.322], [-6.172, 1.782, 10.316], [-6.172, 0.0, 8.665], [-4.629, 2.673, 8.665], [-3.086, 5.346, 8.665], [-4.629, -2.673, 8.665], [-3.086, 0.0, 8.665], [-1.543, 2.673, 8.665], [0.0, 0.0, 8.665], [-6.174, -1.782, 7.003], [-4.63, 0.89, 7.003], [-3.087, 3.563, 7.003], [-6.174, 3.563, 7.003], [-3.087, -1.782, 7.003], [-1.544, 0.89, 7.003], [-1.544, 6.236, 7.003], [-4.629, -0.89, 7.002], [-3.086, 1.782, 7.002], [-1.542, 4.455, 7.002], [-4.629, 4.455, 7.002], [-1.542, -0.89, 7.002], [-6.172, -3.563, 7.002], [-6.172, 1.782, 7.002], [-6.173, -0.0, 5.5], [-4.63, 2.673, 5.5], [-3.086, 5.345, 5.5], [-4.63, -2.673, 5.5], [-3.086, -0.0, 5.5], [-1.543, 2.673, 5.5], [-0.0, -0.0, 5.5], [-6.69, 4.281, 15.906], [-2.606, 7.865, 15.898], [-7.705, 9.672, 15.946], [-4.624, 6.108, 15.94], [-3.542, 13.23, 15.902], [-7.168, 6.961, 15.904], [-5.627, 11.499, 15.896], [-3.073, 10.54, 15.908], [-5.168, 8.814, 15.892], [-7.7, 5.51, 18.354], [-3.591, 9.074, 18.354], [-7.194, 2.837, 18.356], [-5.648, 7.299, 18.35], [-3.075, 6.401, 18.35], [-8.215, 8.184, 18.361], [-5.134, 4.62, 18.349], [-4.099, 11.751, 18.354], [-6.159, 9.974, 18.356], [-2.558, 12.043, 20.822], [-4.615, 10.261, 20.822], [-2.043, 9.37, 20.822], [-6.673, 8.48, 20.822], [-4.101, 7.589, 20.822], [-1.529, 6.698, 20.822], [-6.158, 5.807, 20.822], [-3.586, 4.916, 20.822], [-5.644, 3.134, 20.822], [-6.673, 4.322, 23.175], [-2.558, 7.886, 23.175], [-7.701, 9.668, 23.175], [-4.615, 6.104, 23.175], [-3.586, 13.231, 23.175], [-7.187, 6.995, 23.175], [-5.644, 11.449, 23.175], [-3.072, 10.558, 23.175], [-5.13, 8.777, 23.175]]}, "run_times": ["search of a film's placings with PET-MAD (99 atoms): 40 s on 16 vCPUs (AMD EPYC).", "r²SCAN+rVV10 relaxation of a slab, 5 runs (36 to 99 atoms): 56 to 235 s each on 16 vCPUs (AMD EPYC, Intel Xeon)."]}